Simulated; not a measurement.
{"formula": "Ca3Sc2Si3O12", "space_group": "Ia-3d", "property": "large polarons", "method": {"name": "r²SCAN, by Fröhlich's model and Feynman's solution of it, from the band masses, the Born charges and the vibrations at Γ", "program": "dft", "known_error": "In our tests on six simple semiconductors and halides, the electrons' coupling lay within 20% of the value that follows from measurements in five (listed by Devreese, arXiv:cond-mat/0004497) and was half of it in CuCl (whose measured phonon we took from memory), and holes, edges of d or f bands and compounds of Pb, Bi or Po weren't tested."}, "notes": ["Masses are in electron masses, at the polar phonons' energy from each band edge, and α is the Fröhlich coupling. The model leaves out short-range forces, which can trap a carrier whatever its α.", "The remaining notes are on the crystal's structure and ground state.", "The gap in r²SCAN is typically 20 to 30% too narrow, by our tests."], "values": {"electron_frohlich_coupling": 2.73, "electron_polaron_binding_meV": 217, "electron_polaron_mass_m_e": 1.7, "hole_frohlich_coupling": 4.15, "hole_polaron_binding_meV": 337, "hole_polaron_mass_m_e": null, "mean_longitudinal_polar_phonon_meV": 77}, "structure": {"cell": {"a": 12.242}, "sites": [["Ca", "24c", 0.125, 0, 0.25], ["Sc", "16a", 0, 0, 0], ["Si", "24d", 0.375, 0, 0.25], ["O", "96h", 0.0402, 0.0504, 0.6586]], "relaxed_in": "r²SCAN", "starting_structure": "a measured one from the Crystallography Open Database"}, "ground_state": {"method": "r²SCAN", "program": "dft", "energy_above_hull_meV_per_atom": 0, "magnetic_order": "none"}, "notes_on_the_results": {"notes": ["ε∞ is 3.33 and ε₀ is 10.8, and 1/ε∞ − 1/ε₀, as a mean over directions, is 0.208. The longitudinal polar modes that screen most lie between 49 and 122 meV.", "Electrons, at Γ: the conductivity mass is 0.95, and α uses ⟨√m⟩² = 0.91. Summed over the polar modes, α is 2.73, and with a mean phonon of 77 meV the length √(ħ/2mω) is 7.4 Å. The polaron is bound by 217 meV, and its mass is 1.7.", "Holes, at Γ: the conductivity mass is 4.1, and α uses ⟨√m⟩² = 2.1. Summed over the polar modes, α is 4.15, and with a mean phonon of 77 meV the length √(ħ/2mω) is 4.9 Å. The polaron is bound by 337 meV, and its mass is 11. So heavy a carrier, with so short a length, may really be a small polaron, which this model doesn't describe. Many carriers would lie further from the edge than the band was followed, so the conductivity mass and the polaron's mass are rough. The band is no ellipsoid, and by a rough estimate its warping could change the polaron's mass by a tenth to a fifth. Another valley at H, 0.06 eV further from the gap, is left out. By another interpolation of the bands, summed over the whole zone with any other valleys, the conductivity mass is about 4.5 instead, so the polaron's mass counts as no value.", "Each band within 0.12 eV of an edge is calculated out to 0.4 Å⁻¹ from it, and interpolated smoothly between the calculated directions. The conductivity mass is from the carriers' mean squared speed in those bands, by Boltzmann's weights. Their kT is set to two fifths of the phonons' energy, so that a parabolic band's current would be carried at that energy.", "For the coupling and the range of masses, a band is taken as a parabola in each direction, which understates α and the polaron's mass where it flattens further out. Where it doesn't reach the phonons' energy, the parabola is fitted where it comes nearest to that, and is rough. In the coupling, a split-off band counts by its Boltzmann factor at 300 K, or is left out if it's over 0.04 eV away and flat in some direction. A polaron's mass is the conductivity mass times the factor that Feynman's whole solution gives for the ellipsoid that best fits its band."]}, "run_times": {"this_property": ["r²SCAN DFPT Γ-point phonons, permittivity and Born charges with their ground state (80 atoms, 3×3×3 k-mesh, further k-points of its own for the field's response): 5.2 min on 16 vCPUs (AMD EPYC).", "r²SCAN single point with band energies, 4 runs (80 atoms, 3×3×3 k-mesh): from 11 s (bands at 2 k-points) to 63 s (bands at 49 k-points) on 16 vCPUs (AMD EPYC), summing to 97 s.", "Together these used 1.8 vCPU-hours."]}}